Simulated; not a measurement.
{"formula": "Zr2Pd3Pt3", "space_group": "Pmmm", "property": "Bader charges", "method": {"name": "r²SCAN, with Bader's analysis of the density", "program": "our DFT code", "known_error": "In our tests on over 100 crystals, our DFT code's and VASP's mean charges of an element differed by 0.01 e in the median, and by about 0.3 e at most, in perchlorates, where our DFT code's match a calculation with all the electrons."}, "notes": ["Sites are numbered by element in the order of the structure's list, and are given only where an element's atoms differ by 0.05 e or more.", "A Bader charge is not an oxidation state: in a salt it's usually smaller, and in an alloy it also counts how the atoms share the space.", "Our own script averages the atoms' charges, and gives any maximum of the density on a bond between two like atoms of a non-metal or metalloid to those atoms.", "Electrons between the atoms, as in an electride, count as an atom's unless the density has a maximum there.", "The values leave out spin–orbit coupling."], "values": {"mean_charges_e": {"Zr": 1.9, "Pd": -0.43, "Pt": -0.84}, "charges_of_unlike_sites_e": {"Pd1": -0.46, "Pd2": -0.41, "Pt1": -0.92, "Pt2": -0.8, "Pt3": -0.79}, "mean_basin_volumes_Å3": {"Zr": 11.9, "Pd": 16.2, "Pt": 18.8}}, "structure": {"cell": {"a": 4.011, "b": 4.034, "c": 7.969}, "sites": [["Zr", "2q", 0, 0, 0.2507], ["Pd", "1e", 0, 0.5, 0], ["Pd", "2t", 0.5, 0.5, 0.2492], ["Pt", "1b", 0.5, 0, 0], ["Pt", "1d", 0.5, 0, 0.5], ["Pt", "1g", 0, 0.5, 0.5]], "relaxed_in": "r²SCAN", "starting_structure": "a calculated one from the Alexandria database"}, "ground_state": {"method": "r²SCAN", "program": "our DFT code", "energy_above_hull_meV_per_atom": 3, "magnetic_order": "none"}, "run_times": {"this_property": ["Our DFT code, r²SCAN single point with Bader charges (8 atoms, 648 k-points): 35 s on 4 vCPUs (AMD EPYC)."]}}